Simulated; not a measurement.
{"formula": "C8H6O4", "space_group": "P2_1/c", "property": "Bader charges", "method": {"name": "r²SCAN+rVV10, with Bader's analysis of the density", "program": "our DFT code", "known_error": "In our tests on over 100 crystals, our DFT code's and VASP's mean charges of an element differed by 0.01 e in the median, and by about 0.3 e at most, in perchlorates, where our DFT code's match a calculation with all the electrons."}, "notes": ["Sites are numbered by element in the order of the structure's list, and are given only where an element's atoms differ by 0.05 e or more.", "A Bader charge is not an oxidation state: in a salt it's usually smaller, and in an alloy it also counts how the atoms share the space.", "Our own script averages the atoms' charges, and gives any maximum of the density on a bond between two like atoms of a non-metal or metalloid to those atoms.", "The remaining notes are on the crystal's structure and ground state.", "In a crystal of molecules, the gap in r²SCAN+rVV10 was typically 35 to 45% narrower than by G₀W₀ in our tests."], "structure": {"cell": {"a": 6.504, "b": 5.145, "c": 11.285, "beta": 120.21}, "sites": [["C", "4e", 0.0255, 0.0255, 0.3795], ["C", "4e", 0.1193, 0.6855, 0.0948], ["C", "4e", 0.1437, 0.6615, 0.98], ["C", "4e", 0.3909, 0.5308, 0.6128], ["H", "4e", 0.0449, 0.0441, 0.2901], ["H", "4e", 0.3979, 0.1796, 0.1068], ["H", "4e", 0.4318, 0.1165, 0.8245], ["O", "4e", 0.2445, 0.6012, 0.6695], ["O", "4e", 0.2819, 0.6395, 0.4778]], "relaxed_in": "r²SCAN+rVV10", "starting_structure": "a measured one from the Crystallography Open Database"}, "values": {"mean_charges_e": {"C": 0.49, "H": 0.1, "O": -1.12}, "charges_of_unlike_sites_e": {"C1": 0.04, "C2": 0.48, "C3": 0.49, "C4": 0.95, "H1": 0.12, "H2": 0.1, "H3": 0.06}, "mean_basin_volumes_Å3": {"C": 8.6, "H": 6.0, "O": 14.0}}, "ground_state": {"method": "r²SCAN+rVV10", "program": "our DFT code", "energy_above_hull_meV_per_atom": 347, "magnetic_order": "none"}, "run_times": {"this_property": ["Our DFT code, r²SCAN+rVV10 single point with Bader charges (36 atoms, 120 k-points): 16 s on 16 vCPUs (AMD EPYC)."]}}